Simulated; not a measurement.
{"fragment": "cyclo[CH(SiCl)CHCHCHCH]", "formula": "SiC5H5Cl", "face": "MnP-type RhSi(011)", "about": "Part of a network of reactions for the thermal atomic layer deposition of RhSi on itself. The slab was cut from the crystal at rev-vdW-DF2's lattice (a = 5.570, b = 3.107, c = 6.393 Å), and is 7.0 Å thick, with its lowest 50% of atoms held and Si outermost. In rev-vdW-DF2 it had the lowest surface energy of 38 endings of 9 low-index faces that aren't polar, each in its smallest cell, at chemical potentials midway between those of the film's equilibria with its two neighbouring solids. In rev-vdW-DF2's tests of this slab with Cl, CO and an adatom, a finer k-mesh than the energies' moved an energy of adsorption by up to 0.02 eV (1.2%), and more held layers by 0.05 eV (3.8%), where the percentages are of those energies' mean size. The film is taken to be this form of the crystal, though it may grow in another, or be amorphous.", "method": "Plane-wave PAW DFT. rev-vdW-DF2 made the structures and vibrations, from starts that learned potentials proposed, and r²SCAN+rVV10, optB88-vdW and RPBE are single points on those structures. optB88-vdW is close kin to rev-vdW-DF2, so their agreement shows little, and RPBE has no dispersion, so it binds large fragments too weakly. A star marks what is adsorbed. Each fragment is alone in its cell on a clean face, where a film that grows is crowded and rough. Energies are electronic, with no zero-point energy unless they say so. The slab is Rh48Si48, with its lowest 48 atoms held, in a cell of 1.58 nm² by 22.5 Å, with a dipole correction. Its k-mesh is 2×2 shifted for structures and 2×2 shifted for energies, which are extrapolated from a Gaussian smearing of 0.2 eV. Each energy had a search for lower electronic states. rev-vdW-DF2's also tested for a magnet, and the other methods have spin only where it found one. Free molecules and solids were relaxed in rev-vdW-DF2 too, in cells and meshes of their own, and each method has one cutoff for them and the slab. Atoms count as bonded within 1.22 times the sum of their covalent radii plus 0.1 Å, and hollows of different stacking aren't told apart. Wavenumbers are with the slab held still, so by the reduced mass the stretch of a bond to one of its atoms is too low, by up to about half where that atom is much the lighter.", "search": "The learned potential PET-MAD relaxed 112 starts, which were made by docking it at random sites. It then tried 96 changes to the lowest. Another learned potential relaxed 144 more starts. DFT relaxed 5 of the proposed structures.", "known_errors": ["Against 9 binding energies of H, O and small molecules on Ru, Rh and Ir, derived from measurements, the mean absolute error was 0.33 eV (29% of the mean size) in rev-vdW-DF2, 0.49 (43%) in r²SCAN+rVV10, 0.33 (29%) in optB88-vdW and 0.29 (25%) in RPBE. In rev-vdW-DF2, all of them were too strong. RPBE's error is mostly that of NH₃ and two alkanes, which it binds too weakly or not at all. In rev-vdW-DF2, 7 differences between them of over 0.2 eV (0.61 on average) were 25% off, and 100% had the right sign. So rev-vdW-DF2 missed our pass mark (0.2 eV and 25%, with differences under 50% off and 85% right in sign). Trends between faces are barely tested. No measured case had a halogen, a precursor or a large ligand, or was on Mo or a compound.", "A random 75 early fragments were searched again, about three times as hard and from another seed. In rev-vdW-DF2 that found a state over 0.1 eV lower (3% of a mean formation energy) in 6 of them, by at most 0.8 eV. The larger ones among them had had about 50 to 65 starts on PET-MAD, where later ones have 112."], "first_starts_that_became_something_else_on_PET-MAD": {"[Cl][Si]1[CH]2[CH][CH][CH][CH]21*": 15, "cyclo[CH(Si)CHCHCHCH]* + Cl*": 3, "cyclo[CCHCHCHCH]* + SiCl* + H*": 2}, "formation_energy_eV": {"reaction": "HCl(g) + SiH4(g) + 5 CH4(g) → cyclo[CH(SiCl)CHCHCHCH]* + 10 H2(g)", "rev-vdW-DF2": 2.91, "r²SCAN+rVV10": 3.49, "optB88-vdW": 2.98, "RPBE": 5.29, "range": "2.38 eV, 65% of their mean size (0.58 eV without RPBE)", "signs": "agree"}, "in_rev-vdW-DF2": {"bonded": "Si to 2 Rh; C to 1 Si (×2); C to 1 Rh", "bonds_to_the_slab_Å": {"Si2–Rh(s)": [2.32, 2.48], "C5–Si(s)": [1.95], "C7–Rh(s)": [2.5], "C11–Si(s)": [1.93]}, "own_bonds_Å": {"Cl1–Si2": 2.16, "Si2–C3": 1.93, "C3–C5": 1.58, "C5–C7": 1.51, "C7–C9": 1.38, "C3–C11": 1.55, "C9–C11": 1.51}, "bader_charge_e": -0.8, "bader_charges_e": {"Cl1": -0.72, "Si2": 1.63, "C3": -0.59, "C5": -0.57, "C7": -0.09, "C9": -0.09, "C11": -0.58}, "work_function_eV": {"clean": 4.84, "with_it": 4.5}, "d_band_centre_of_the_bonded_atoms_when_clean_eV": -2.06, "largest_move_of_a_slab_atom_Å": 0.25, "poses_and_their_eV_above_it_on_the_structures_mesh": [["Si to 2 Rh; C to 1 Si (×2); C to 1 Rh", 0.0], ["Si to 2 Rh and 1 Si; C to 1 Si (×2); C to 1 Rh", 0.12], ["Si to 2 Rh; C to 1 Si; C to 1 Rh (×3)", 0.24], ["Si to 2 Rh; C to 1 Rh; C to 1 Si", 0.49]], "structure_Å": "Cl1 0.00 0.00 2.11; Si2 -0.69 -1.84 1.21; C3 0.29 -3.03 2.38; H4 0.11 -2.80 3.44; C5 1.82 -2.80 2.06; H6 2.33 -2.20 2.82; C7 2.37 -4.20 1.90; H8 3.44 -4.42 1.93; C9 1.38 -5.15 1.96; H10 1.55 -6.23 1.98; C11 0.01 -4.52 2.06; H12 -0.68 -5.01 2.76; Rh(s) -0.05 -2.56 -0.90; Rh(s) -2.61 -1.55 -0.32; Si(s) 2.15 -2.20 0.23; Rh(s) 1.95 -4.57 -0.54; Si(s) -0.35 -4.82 0.19"}, "run_times": ["a search for a fragment's poses with the learned potential PET-MAD (108 atoms): 1,036 s on 16 vCPUs (AMD EPYC).", "relaxations with a learned potential, and not DFT (108 atoms): 22 s on one shared H100.", "rev-vdW-DF2 relaxation of a slab, 6 runs (96 to 108 atoms): 34 to 156 s each on 16 vCPUs (AMD EPYC).", "rev-vdW-DF2 single point on a slab, with a search for lower electronic states, 3 runs (96 to 108 atoms): 20 to 254 s each on 16 vCPUs (AMD EPYC).", "r²SCAN+rVV10 single point on a slab, with a search for lower electronic states, 2 runs (96 to 108 atoms): 98 to 121 s each on 16 vCPUs (AMD EPYC).", "optB88-vdW single point on a slab, with a search for lower electronic states, 2 runs (96 to 108 atoms): 34 to 55 s each on 16 vCPUs (AMD EPYC).", "RPBE single point on a slab, with a search for lower electronic states, 2 runs (96 to 108 atoms): 19 to 31 s each on 16 vCPUs (AMD EPYC).", "rev-vdW-DF2 force constants of an adsorbate by finite differences in the DFT code, 2 runs (108 atoms): 670 to 1,643 s each on 16 vCPUs (AMD EPYC, Intel Xeon)."]}